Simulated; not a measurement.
{"formula": "Zr4SiN2", "space_group": "Cmcm", "property": "relaxed structure and formation energy", "method": {"name": "r²SCAN", "program": "dft", "known_error": "On compounds other than oxides and halides in our tests, it missed measured formation enthalpies by 0.06 eV per atom and volumes by 1.6% on average. Its competing phases and elements may have used any of our builds. Put on one zero, their energies agreed within 0.13 meV per atom in nine of ten, but about one magnetic run in fifty ended in another state."}, "notes": ["A learned potential took the relaxation's first steps, and DFT finished it. No distortion of lower symmetry was looked for, except any that an order of spins or orbitals brings, so the crystal may be unstable against one.", "The hull is built from a list of measured and predicted phases of these elements, in the same method. Most of those were relaxed by a learned potential and then loosely by DFT, which in a few left the potential's cell as it was.", "In our tests the cohesive energies of 22 transition metals missed by 0.4 eV per atom on average, and a compound carries its elements' errors in proportion.", "The states at the Fermi level are averaged over about 0.1 eV.", "A label such as Zr1 counts that element's sites, in the structure's order.", "The formation energy is relative to ω-Zr (lower in r²SCAN than its usual form), diamond Si and N₂ molecules.", "Our list of phases has no other structure of this formula, so none was compared."], "structure": {"cell": {"a": 3.429, "b": 10.951, "c": 11.455}, "sites": [["Zr", "4a", 0, 0, 0], ["Zr", "4c", 0, 0.425, 0.25], ["Zr", "8f", 0, 0.2677, 0.6082], ["Si", "4c", 0, 0.1073, 0.25], ["N", "8f", 0, 0.3659, 0.0623]], "relaxed_in": "r²SCAN", "before_relaxation": {"source": "a calculated one from the Alexandria database", "space_group": "Cmcm", "cell": {"a": 3.447, "b": 10.977, "c": 11.525}, "sites": [["Zr", "4a", 0, 0, 0], ["Zr", "4c", 0, 0.4256, 0.25], ["Zr", "8f", 0, 0.2665, 0.6079], ["Si", "4c", 0, 0.109, 0.25], ["N", "8f", 0, 0.3664, 0.0624]]}}, "values": {"formation_energy_eV_per_atom": -1.421, "energy_above_hull_meV_per_atom": 67, "cohesive_energy_eV_per_atom": 6.71, "band_gap_eV": 0.0, "states_at_fermi_level_per_eV_per_atom": 0.42, "unenhanced_sommerfeld_coefficient_mJ_per_K2_per_mol_of_atoms": 0.99, "density_g_per_cm3": 6.5, "volume_Å3_per_atom": 15.36, "magnetic_order": "none", "dimensions_of_bonding": 3, "is_polar": false, "nearest_neighbours_Å": {"Zr–N": 2.23, "Zr–Si": 2.63}, "neighbours": {"Zr1": "4 N at 2.37 Å, 2 Si at 3.10 Å and 12 Zr at 3.18 to 3.44 Å", "Zr2": "2 N at 2.25 Å (146° apart), 2 Si at 2.63 Å and 10 Zr (4 at 3.17, 2 at 3.43 and 4 at 3.44 Å)", "Zr3": "3 N (1 at 2.23 and 2 at 2.31 Å), 2 Si at 2.73 Å and 10 Zr at 3.04 to 3.43 Å", "Si": "8 Zr (2 at 2.63, 4 at 2.73 and 2 at 3.10 Å)", "N": "6 Zr at 2.23 to 2.37 Å [NZr₆ octahedron, angles 84 to 96°]"}, "shortest_distances_of_other_pairs_Å": {"Si–Si": 3.43}, "lowest_mixture_of_other_formulas": [{"formula": "Zr3SiN", "space_group": "Cmcm", "share_of_atoms": 0.714, "formation_energy_eV_per_atom": -1.302, "structure_is_from": "Alexandria"}, {"formula": "ZrN", "space_group": "P6_3/mmc", "share_of_atoms": 0.286, "formation_energy_eV_per_atom": -1.953, "structure_is_from": "our own calculations"}], "energy_above_that_mixture_meV_per_atom": 67}, "notes_on_the_results": {"notes": ["Through its 4 N, Zr1 shares edges with 4 Zr, and corners with 12 Zr (Zr–N–Zr 92 to 176°). Through its 2 N, Zr2 shares corners with 10 Zr (Zr–N–Zr 88 to 168°). Through its 3 N, Zr3 shares edges with 3 Zr, and corners with 9 Zr (Zr–N–Zr 88 to 176°). That count leaves out Si.", "The ZrN in the mixture lies 16 meV per atom below a measured form, which is in space group Fm-3m (COD 1538058).", "No lower state came from starting with parallel spins."]}, "run_times": {"relaxation_and_ground_state": ["The learned potential PET-MAD, first guess at the structure, which DFT may not use (14 atoms): 9 s on 4 vCPUs (Intel Xeon).", "r²SCAN single point, 2 runs (14 atoms): 11 s (180 k-points, light settings) and 17 s (48 k-points, spin-polarised) on 4 vCPUs (AMD EPYC).", "r²SCAN single point, 3 runs (14 atoms): from 10 s (180 k-points, spin-polarised, light settings) to 11 s (450 k-points) on 16 vCPUs (AMD EPYC), summing to 31 s.", "r²SCAN relaxation (14 atoms, 192 k-points, 5 steps): 17 s on 16 vCPUs (AMD EPYC).", "r²SCAN single point with band energies (14 atoms, 216 k-points, bands at 206 k-points): 18 s on 16 vCPUs (AMD EPYC).", "Together these used 20 vCPU-minutes."]}}